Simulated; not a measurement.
{"formula": "BaMnCr2O8", "space_group": "P-3m1", "property": "relaxed structure and formation energy", "method": {"name": "r²SCAN+U (U = 1.7 eV on Mn and 1 eV on Cr)", "program": "dft", "known_error": "On oxides and halides with a U in our tests, it missed measured formation enthalpies by 0.03 eV per atom and volumes by 1% on average. Its competing phases and elements may have used one too. Put on one zero, their energies agreed within 0.13 meV per atom in nine of ten, but about one magnetic run in fifty ended in another state."}, "notes": ["A learned potential took the relaxation's first steps, and DFT finished it. No distortion of lower symmetry was looked for, except any that an order of spins or orbitals brings, so the crystal may be unstable against one.", "The hull is built from a list of measured and predicted phases of these elements, in the same method. Most of those were relaxed by a learned potential and then loosely by DFT, which in a few left the potential's cell as it was.", "The energies of the metals with a U, and of O₂, F₂ and Cl₂, each have a shift that is fitted to measured formation enthalpies.", "A label such as O1 counts that element's sites, in the structure's order.", "The formation energy is relative to bcc Ba, Mn's fitted energy, Cr's fitted energy and O₂'s fitted energy.", "Our list of phases has no other structure of this formula, so none was compared.", "In our tests on oxides of divalent Mn or Ni, the gap in r²SCAN with a U was mostly too narrow, by up to 1.8 eV.", "r²SCAN+U can choose the wrong magnetic order, or give one to a crystal that really has none."], "caution": "Some of these results are doubtful; see the notes after them.", "values": {"formation_energy_eV_per_atom": -2.185, "energy_above_hull_meV_per_atom": 48, "band_gap_eV": 1.8, "gap_is_direct": true, "least_direct_gap_eV": 1.8, "density_g_per_cm3": 3.7, "volume_Å3_per_atom": 15.86, "magnetic_order": "ferromagnetic", "kind_of_order_is_decided_in_this_method": false, "net_moment_μB_per_formula_unit": 5.0, "dimensions_of_bonding": 3, "is_polar": false, "nearest_neighbours_Å": {"Cr–O": 1.63, "Mn–O": 2.1, "Ba–O": 2.8}, "neighbours": {"Ba": "12 O (6 at 2.80 and 6 at 3.17 Å)", "Mn": "6 O at 2.10 Å [MnO₆ octahedron, angles 83 to 97°]", "Cr": "4 O (1 at 1.63 and 3 at 1.65 Å) [CrO₄ tetrahedron]", "O1": "1 Cr at 1.63 Å and 3 Ba at 3.17 Å", "O2": "1 Cr at 1.65 Å, 1 Mn at 2.10 Å (Cr–O–Mn 158°) and 1 Ba at 2.80 Å"}, "shortest_distances_of_other_pairs_Å": {"Ba–Cr": 3.63, "Ba–Mn": 3.65, "Mn–Cr": 3.68}, "lowest_mixture_of_other_formulas": [{"formula": "BaCrO4", "space_group": "Pnma", "share_of_atoms": 0.5, "formation_energy_eV_per_atom": -2.51, "structure_is_from": "the Materials Project"}, {"formula": "CrO2", "space_group": "P4_2/mnm", "share_of_atoms": 0.25, "formation_energy_eV_per_atom": -2.077, "structure_is_from": "the Materials Project"}, {"formula": "MnO2", "space_group": "P4_2/mnm", "share_of_atoms": 0.25, "formation_energy_eV_per_atom": -1.836, "structure_is_from": "the Materials Project"}], "energy_above_that_mixture_meV_per_atom": 48}, "structure": {"cell": {"a": 5.486, "c": 7.303}, "sites": [["Ba", "1a", 0, 0, 0], ["Mn", "1b", 0, 0, 0.5], ["Cr", "2d", "1/3", "2/3", 0.2436], ["O", "2d", "1/3", "2/3", 0.0208], ["O", "6i", 0.1688, 0.8312, 0.3141]], "relaxed_in": "r²SCAN+U (U = 1.7 eV on Mn and 1 eV on Cr)", "before_relaxation": {"source": "a calculated one from the Alexandria database", "space_group": "P-3m1", "cell": {"a": 5.567, "c": 7.447}, "sites": [["Ba", "1a", 0, 0, 0], ["Mn", "1b", 0, 0, 0.5], ["Cr", "2d", "1/3", "2/3", 0.244], ["O", "2d", "1/3", "2/3", 0.022], ["O", "6i", 0.1686, 0.8314, 0.3135]]}}, "notes_on_the_results": {"notes": ["Through its 12 O, Ba shares faces with 2 Mn, and edges with 6 Ba and 6 Cr. Through its 6 O, Mn shares faces with 2 Ba, and corners with 6 Cr. Through its 4 O, Cr shares edges with 3 Ba, and corners with 3 Mn.", "The magnetic order is undecided, since the lowest states are too close to rank with confidence.", "The gap depends on the order: in r²SCAN+U and on the same k-points, another state, with opposed spins and no net moment, has a gap that is 0.07 eV wider.", "Occupations of the d shells' natural orbitals, out of 1 for each spin, with U = 1 eV on Cr and 1.7 eV on Mn: Mn, majority 0.99 × 3, 0.94 × 2 and minority 0.10 × 2, 0.04, 0.03 × 2; Cr, majority 0.47 × 2, 0.46, 0.44 × 2 and minority 0.42 × 3, 0.41 × 2.", "The band gap is direct, at L. Both edges of the gap belong to the majority spin. The valence bands are as high at Γ, to within 0.01 eV."]}, "run_times": {"relaxation_and_ground_state": ["The learned potential PET-OMat, first guess at the structure, which DFT may not use (12 atoms): 10 s on 4 vCPUs (AMD EPYC).", "r²SCAN+U single point, 6 runs (spin-polarised): from 10 s (12 atoms, 48 k-points) to 23 s (12 atoms, 288 k-points) on 4 vCPUs (AMD EPYC), summing to 1.7 min.", "r²SCAN+U single point, 4 runs (spin-polarised): from 10 s (24 atoms, 36 k-points, light settings) to 30 s (48 atoms, 48 k-points, light settings) on 16 vCPUs (AMD EPYC), summing to 64 s.", "r²SCAN+U relaxation (12 atoms, 48 k-points, spin-polarised, 5 steps): 20 s on 4 vCPUs (AMD EPYC).", "r²SCAN+U single point with band energies, 2 runs (12 atoms, 288 k-points, spin-polarised): 9 s (bands at 14 k-points) and 14 s (bands at 38 k-points) on 16 vCPUs (AMD EPYC).", "Together these used 32 vCPU-minutes."]}}